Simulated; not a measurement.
{"material": "amorphous Si₀.₅Zn₀.₅O₀.₉₁N₀.₃₉ on Si", "family": "amorphous insulators on silicon, germanium and other cubic channels", "design": {"channel": "Si", "host": "Zn", "guest": "Si", "share": 0.5, "nitrogen": 0.3}, "what": "one periodic stack of amorphous Si₀.₅Zn₀.₅O₀.₉₁N₀.₃₉ and Si(001), with two interfaces", "formula": "Zn33N30O70Si121", "method": "A stack is periodic, with two abrupt interfaces on Si(001), and has no native oxide, interlayer, hydrogen or fixed charge. The insulator has just enough extra anions to take the electrons of the faces' cut bonds. The insulator was melted and quenched between the faces by the learned potential PET-MAD, with every mass set to 25 u, under restraints that keep the channel whole, its back bonds free of anions, the anions apart and the film unpolarised. Then r²SCAN relaxed it for up to about eight steps at one k-point, with the channel's inner planes held, and lined up the two sides by the potentials at their atoms. The insulator's edges are medians over 6 cells of the glass alone, which PET-MAD quenched and r²SCAN relaxed. They are from PBE0 with 1/ε∞ of exact exchange, in one snapshot of PET-MAD's zero-point and 300 K vibrations. The channel's edges are HSE06's at r²SCAN's lattice, with the valence edge raised as spin–orbit coupling raises r²SCAN's. The code is our DFT code, but for the channel's lattice and spin–orbit shift and the glass's ε∞, which are VASP's.", "check_against_measurements": {"summary": "This method failed its check, against internal photoemission from one group on 12 channels and photoemission from seven groups on silicon. Between channels, a change in the insulator's conduction edge over the channel's valence edge was 0.68 eV off (root mean square), where 0.5 was allowed and predicting no change gives 0.70. A change of insulator was 0.69 eV off for electrons, against 0.64, and 0.87 for holes, against 0.92. Without silica, both were about twice as far off as predicting no change. Against internal photoemission, the conduction edges of insulators other than silica lay 0.5 eV too low on silicon, on average, and 0.5 eV too high on germanium. Barriers for holes were 0.7 eV too high on average, and Al₂O₃'s and HfO₂'s on silicon 0.9 to 2.3 eV too high. Nine of the alloy channels weren't compared, SiGe among them. The channel's gap, which the barrier for electrons subtracts, is unchecked, as are the density, the permittivity and the bonds.", "properties": {}}, "caveats": ["The potential feels no long-range field, and it sets where the ions near the interface end up, and so the interface's dipole. Melting eight pairs again in r²SCAN moved their mean barriers by up to 0.7 eV, and the standard errors leave that out.", "A stack has a gap if r²SCAN gives it over 0.3 eV at its one k-point. The others are averaged in, and the mean is unsound if they are the majority.", "By our own rule, a cell is partly crystallised if its cations' strongest Bragg peak is over half a perfect crystal's. Glassy ones have 0.15 to 0.4 of it, and some lie between.", "The hybrid's gaps of these glasses can miss those of real films by about 2 eV either way. Silica's is 9.9 eV against a measured 8.9 (Afanas'ev and Stesmans, 2000)."], "against_photoemission": "This very pair wasn't compared. In the check's Si₀.₅₇Hf₀.₄₃O₁.₂₆N₀.₄₉ on Si, the insulator's conduction edge over the channel's valence edge is 0.38 eV above one group's measured value, and the barrier for holes is 0.60 eV above one group's measured value. Nitrogen moves the valence edge, and this design may miss by another amount.", "this_stack": {"electron_barrier_ev": 0.448, "hole_barrier_ev": 3.324, "r2scan_gap_at_one_k_point_ev": 0.588}, "mean_of_all_stacks": {"electron_barrier_ev": null, "hole_barrier_ev": null, "percent_with_a_gap": 40.0}, "partly_crystallised": false, "strongest_bragg_peak_of_the_cations": 0.131, "mean_atom_of_the_channel_faces": {"bonds_to_insulator_anions": 1.938, "bonds_to_insulator_cations": 0.125, "bonds_along_the_face": 0.0, "share_with_under_four_bonds": 0.062}, "largest_force_left_ev_angstrom": 0.064, "quench_ps": 14.4, "structure_from_learned_potential": {"lattice_angstrom": [[10.88, 0.0, 0.0], [0.0, 10.88, 0.0], [0.0, 0.0, 33.755]], "sites_fractional": [["Si", 0.9701, 0.9769, 0.4048], ["Si", 0.2895, 0.2555, 0.4034], ["Si", 0.9693, 0.4649, 0.3945], ["Si", 0.2693, 0.7989, 0.4134], ["Si", 0.4864, 0.9882, 0.3939], ["Si", 0.7761, 0.2694, 0.4064], ["Si", 0.4841, 0.4818, 0.4032], ["Si", 0.7669, 0.7604, 0.4017], ["Si", 0.1354, 0.3666, 0.3656], ["Si", 0.3778, 0.1268, 0.3556], ["Si", 0.1237, 0.8772, 0.3661], ["Si", 0.3672, 0.6337, 0.3697], ["Si", 0.6282, 0.3723, 0.3644], ["Si", 0.873, 0.1245, 0.3642], ["Si", 0.6305, 0.8703, 0.3608], ["Si", 0.8783, 0.6261, 0.361], ["Si", 0.0017, 0.2476, 0.3239], ["Si", 0.2439, 0.9982, 0.322], ["Si", 0.0056, 0.7524, 0.3228], ["Si", 0.2505, 0.505, 0.3253], ["Si", 0.5067, 0.255, 0.3207], ["Si", 0.7506, 0.0023, 0.3221], ["Si", 0.4959, 0.7455, 0.324], ["Si", 0.7483, 0.4982, 0.3226], ["Si", 0.125, 0.125, 0.282], ["Si", 0.375, 0.375, 0.282], ["Si", 0.125, 0.625, 0.282], ["Si", 0.375, 0.875, 0.282], ["Si", 0.625, 0.125, 0.282], ["Si", 0.875, 0.375, 0.282], ["Si", 0.625, 0.625, 0.282], ["Si", 0.875, 0.875, 0.282], ["Si", 0.0, 0.0, 0.2417], ["Si", 0.25, 0.25, 0.2417], ["Si", 0.0, 0.5, 0.2417], ["Si", 0.25, 0.75, 0.2417], ["Si", 0.5, 0.0, 0.2417], ["Si", 0.75, 0.25, 0.2417], ["Si", 0.5, 0.5, 0.2417], ["Si", 0.75, 0.75, 0.2417], ["Si", 0.125, 0.375, 0.2014], ["Si", 0.375, 0.125, 0.2014], ["Si", 0.125, 0.875, 0.2014], ["Si", 0.375, 0.625, 0.2014], ["Si", 0.625, 0.375, 0.2014], ["Si", 0.875, 0.125, 0.2014], ["Si", 0.625, 0.875, 0.2014], ["Si", 0.875, 0.625, 0.2014], ["Si", 0.0, 0.25, 0.1612], ["Si", 0.25, 0.0, 0.1612], ["Si", 0.0, 0.75, 0.1612], ["Si", 0.25, 0.5, 0.1612], ["Si", 0.5, 0.25, 0.1612], ["Si", 0.75, 0.0, 0.1612], ["Si", 0.5, 0.75, 0.1612], ["Si", 0.75, 0.5, 0.1612], ["Si", 0.125, 0.125, 0.1209], ["Si", 0.375, 0.375, 0.1209], ["Si", 0.125, 0.625, 0.1209], ["Si", 0.375, 0.875, 0.1209], ["Si", 0.625, 0.125, 0.1209], ["Si", 0.875, 0.375, 0.1209], ["Si", 0.625, 0.625, 0.1209], ["Si", 0.875, 0.875, 0.1209], ["Si", 0.0044, 0.9979, 0.0806], ["Si", 0.2527, 0.2429, 0.0807], ["Si", 0.0011, 0.4966, 0.0791], ["Si", 0.2556, 0.745, 0.0795], ["Si", 0.5059, 0.9968, 0.0786], ["Si", 0.7506, 0.2511, 0.0785], ["Si", 0.5041, 0.4966, 0.0803], ["Si", 0.7511, 0.7516, 0.0817], ["Si", 0.1209, 0.3582, 0.0399], ["Si", 0.3846, 0.126, 0.0389], ["Si", 0.1281, 0.8689, 0.0401], ["Si", 0.3881, 0.6245, 0.0388], ["Si", 0.6241, 0.3733, 0.0368], ["Si", 0.8851, 0.1285, 0.0398], ["Si", 0.638, 0.8757, 0.0379], ["Si", 0.8723, 0.6274, 0.0415], ["Si", 0.024, 0.2137, 0.9917], ["Si", 0.239, 0.0145, 0.003], ["Si", 0.9753, 0.7697, 0.0009], ["Si", 0.272, 0.4678, 0.0077], ["Si", 0.479, 0.2701, 0.9937], ["Si", 0.7876, 0.989, 0.9992], ["Si", 0.5385, 0.7317, 0.9966], ["Si", 0.736, 0.5206, 0.9998], ["O", 0.5249, 0.1984, 0.4977], ["Si", 0.0263, 0.6934, 0.8164], ["Zn", 0.5023, 0.0697, 0.5464], ["N", 0.5116, 0.9619, 0.7893], ["N", 0.7561, 0.9307, 0.8196], ["Zn", 0.4045, 0.0714, 0.8218], ["Si", 0.845, 0.7325, 0.5377], ["O", 0.7134, 0.7769, 0.6593], ["O", 0.5396, 0.5259, 0.4447], ["O", 0.1298, 0.5309, 0.6648], ["O", 0.1732, 0.5092, 0.974], ["O", 0.0797, 0.3329, 0.706], ["O", 0.1422, 0.1112, 0.7354], ["Si", 0.6169, 0.1251, 0.4677], ["Si", 0.4638, 0.6645, 0.7948], ["Zn", 0.8552, 0.0724, 0.7016], ["Si", 0.3269, 0.7678, 0.5991], ["Si", 0.6095, 0.8802, 0.8169], ["Zn", 0.601, 0.4546, 0.756], ["Si", 0.9959, 0.11, 0.6224], ["Si", 0.6916, 0.895, 0.69], ["N", 0.4607, 0.5022, 0.7884], ["O", 0.0987, 0.4411, 0.5668], ["Zn", 0.9006, 0.8029, 0.6255], ["N", 0.1508, 0.2281, 0.5261], ["N", 0.8738, 0.3849, 0.4223], ["Si", 0.8459, 0.2176, 0.5597], ["Zn", 0.994, 0.9705, 0.5529], ["O", 0.7692, 0.2842, 0.9109], ["Zn", 0.708, 0.4625, 0.5548], ["N", 0.9226, 0.6895, 0.7796], ["O", 0.6903, 0.5024, 0.4981], ["O", 0.7289, 0.7321, 0.5085], ["O", 0.5575, 0.8595, 0.7115], ["Si", 0.1073, 0.9849, 0.8384], ["O", 0.9167, 0.9868, 0.6057], ["Zn", 0.3831, 0.3337, 0.5707], ["O", 0.9542, 0.8251, 0.522], ["O", 0.3902, 0.7029, 0.8368], ["N", 0.49, 0.8223, 0.9604], ["N", 0.0068, 0.753, 0.6643], ["Zn", 0.7102, 0.0369, 0.6054], ["O", 0.0198, 0.6968, 0.961], ["Zn", 0.6148, 0.7843, 0.6021], ["O", 0.6001, 0.9367, 0.5712], ["Si", 0.8426, 0.1547, 0.9248], ["Zn", 0.4304, 0.7184, 0.6831], ["Si", 0.652, 0.6439, 0.9234], ["O", 0.1786, 0.9732, 0.6726], ["N", 0.1474, 0.0983, 0.6048], ["N", 0.0861, 0.8161, 0.8387], ["O", 0.6939, 0.3111, 0.7561], ["Zn", 0.3887, 0.5928, 0.5208], ["Zn", 0.7938, 0.3688, 0.4789], ["O", 0.1194, 0.8674, 0.7418], ["Si", 0.4979, 0.5477, 0.6249], ["Si", 0.8661, 0.5615, 0.7545], ["Zn", 0.7558, 0.9036, 0.8944], ["O", 0.0979, 0.3306, 0.8747], ["Si", 0.1115, 0.2031, 0.9033], ["N", 0.0726, 0.5428, 0.8288], ["N", 0.8527, 0.363, 0.5382], ["N", 0.6391, 0.6227, 0.9745], ["O", 0.681, 0.003, 0.4863], ["Zn", 0.6489, 0.1899, 0.8711], ["O", 0.2537, 0.7273, 0.9595], ["Zn", 0.2159, 0.5155, 0.6067], ["O", 0.1331, 0.1138, 0.9941], ["O", 0.9036, 0.1124, 0.5303], ["Si", 0.8088, 0.4296, 0.9196], ["N", 0.3238, 0.4253, 0.5213], ["Si", 0.4522, 0.8905, 0.749], ["O", 0.1733, 0.9886, 0.5334], ["Si", 0.0635, 0.447, 0.7883], ["O", 0.3738, 0.3771, 0.9873], ["Zn", 0.1175, 0.1454, 0.4753], ["Zn", 0.2189, 0.7108, 0.7463], ["N", 0.151, 0.5249, 0.75], ["O", 0.112, 0.3038, 0.7829], ["O", 0.3862, 0.3699, 0.4163], ["O", 0.2045, 0.7877, 0.459], ["O", 0.9128, 0.5982, 0.5419], ["Si", 0.4595, 0.7658, 0.8755], ["O", 0.5217, 0.6554, 0.8989], ["N", 0.8103, 0.9126, 0.723], ["O", 0.9793, 0.0287, 0.8154], ["N", 0.1974, 0.6914, 0.6104], ["O", 0.5124, 0.6898, 0.4958], ["Si", 0.6284, 0.6189, 0.4745], ["N", 0.1528, 0.586, 0.9006], ["O", 0.5391, 0.087, 0.4278], ["N", 0.4824, 0.2176, 0.853], ["Si", 0.1969, 0.977, 0.7207], ["O", 0.4324, 0.9585, 0.5045], ["N", 0.0068, 0.0241, 0.4521], ["Zn", 0.3825, 0.1476, 0.7157], ["N", 0.3984, 0.7391, 0.7556], ["Zn", 0.0496, 0.8627, 0.4751], ["Zn", 0.8297, 0.8458, 0.7757], ["Si", 0.2573, 0.032, 0.6362], ["Zn", 0.3643, 0.3207, 0.6589], ["O", 0.6007, 0.7309, 0.8031], ["O", 0.6939, 0.5099, 0.9051], ["N", 0.9874, 0.2032, 0.9392], ["O", 0.0625, 0.4459, 0.4981], ["O", 0.239, 0.0128, 0.8204], ["N", 0.3785, 0.9061, 0.4181], ["Zn", 0.3216, 0.4455, 0.7507], ["O", 0.3395, 0.8288, 0.897], ["Si", 0.9726, 0.4648, 0.5377], ["N", 0.2711, 0.1882, 0.4485], ["Si", 0.0737, 0.4824, 0.7062], ["Si", 0.0668, 0.479, 0.8778], ["O", 0.3487, 0.1392, 0.6537], ["N", 0.739, 0.2127, 0.4526], ["Zn", 0.4052, 0.2216, 0.9074], ["O", 0.2531, 0.7183, 0.6888], ["Zn", 0.3814, 0.3, 0.4814], ["O", 0.7237, 0.5798, 0.7406], ["Si", 0.1476, 0.6295, 0.948], ["O", 0.9353, 0.2252, 0.5984], ["O", 0.3811, 0.3196, 0.7158], ["O", 0.769, 0.0733, 0.958], ["Zn", 0.9677, 0.8339, 0.7104], ["Si", 0.8247, 0.2878, 0.7755], ["O", 0.977, 0.1278, 0.6685], ["O", 0.343, 0.7433, 0.5511], ["Si", 0.2074, 0.1202, 0.5572], ["N", 0.4582, 0.7054, 0.6218], ["O", 0.2817, 0.9655, 0.9593], ["Zn", 0.3598, 0.0367, 0.4592], ["N", 0.9038, 0.4282, 0.7802], ["O", 0.8838, 0.8801, 0.985], ["O", 0.9265, 0.4744, 0.895], ["O", 0.8245, 0.4473, 0.967], ["Si", 0.1726, 0.3801, 0.5254], ["O", 0.9161, 0.2025, 0.7463], ["O", 0.091, 0.0717, 0.879], ["Zn", 0.2905, 0.8585, 0.5123], ["Zn", 0.6922, 0.6246, 0.6865], ["O", 0.7008, 0.6871, 0.437], ["O", 0.7959, 0.7662, 0.5819], ["O", 0.7474, 0.7484, 0.9113], ["O", 0.6086, 0.5255, 0.5938], ["O", 0.6947, 0.0189, 0.6629], ["O", 0.5406, 0.5454, 0.6726], ["O", 0.3233, 0.9164, 0.6118], ["O", 0.7064, 0.1841, 0.5727], ["O", 0.8731, 0.86, 0.416], ["Si", 0.347, 0.8373, 0.9476], ["Si", 0.1424, 0.6911, 0.6569], ["Zn", 0.2032, 0.7275, 0.8714], ["N", 0.3804, 0.4377, 0.6172], ["Zn", 0.4728, 0.3665, 0.8253], ["Zn", 0.8496, 0.0705, 0.4772], ["O", 0.555, 0.8757, 0.8634], ["O", 0.5179, 0.2223, 0.9506], ["O", 0.9344, 0.5377, 0.7113], ["O", 0.3546, 0.157, 0.5651], ["Si", 0.8408, 0.0575, 0.8319], ["N", 0.8036, 0.0711, 0.8821], ["Si", 0.0652, 0.2327, 0.7416], ["N", 0.3483, 0.9853, 0.7291], ["O", 0.8057, 0.1981, 0.8148], ["O", 0.2429, 0.2128, 0.9225], ["Zn", 0.5918, 0.8598, 0.5132]]}, "structure_after_r2scan": {"lattice_angstrom": [[10.88, 0.0, 0.0], [0.0, 10.88, 0.0], [0.0, 0.0, 33.755]], "sites_fractional": [["Si", 0.9654, 0.9826, 0.4044], ["Si", 0.2848, 0.2601, 0.403], ["Si", 0.9662, 0.4664, 0.394], ["Si", 0.2637, 0.8014, 0.413], ["Si", 0.4826, 0.9897, 0.3947], ["Si", 0.7707, 0.2739, 0.4061], ["Si", 0.4796, 0.4854, 0.4024], ["Si", 0.7657, 0.7635, 0.4013], ["Si", 0.1332, 0.3688, 0.365], ["Si", 0.3762, 0.1291, 0.3562], ["Si", 0.12, 0.8822, 0.3665], ["Si", 0.3631, 0.6363, 0.3696], ["Si", 0.6246, 0.3759, 0.3646], ["Si", 0.8675, 0.128, 0.3643], ["Si", 0.628, 0.8729, 0.3616], ["Si", 0.877, 0.6296, 0.3609], ["Si", 1.0, 0.2473, 0.3235], ["Si", 0.2444, 0.9992, 0.322], ["Si", 0.0059, 0.7539, 0.3226], ["Si", 0.2505, 0.5053, 0.3246], ["Si", 0.506, 0.2551, 0.3206], ["Si", 0.7491, 0.0019, 0.322], ["Si", 0.4955, 0.7461, 0.3241], ["Si", 0.7482, 0.4981, 0.3225], ["Si", 0.125, 0.125, 0.282], ["Si", 0.375, 0.375, 0.282], ["Si", 0.125, 0.625, 0.282], ["Si", 0.375, 0.875, 0.282], ["Si", 0.625, 0.125, 0.282], ["Si", 0.875, 0.375, 0.282], ["Si", 0.625, 0.625, 0.282], ["Si", 0.875, 0.875, 0.282], ["Si", 0.0, 0.0, 0.2417], ["Si", 0.25, 0.25, 0.2417], ["Si", 0.0, 0.5, 0.2417], ["Si", 0.25, 0.75, 0.2417], ["Si", 0.5, 0.0, 0.2417], ["Si", 0.75, 0.25, 0.2417], ["Si", 0.5, 0.5, 0.2417], ["Si", 0.75, 0.75, 0.2417], ["Si", 0.125, 0.375, 0.2014], ["Si", 0.375, 0.125, 0.2014], ["Si", 0.125, 0.875, 0.2014], ["Si", 0.375, 0.625, 0.2014], ["Si", 0.625, 0.375, 0.2014], ["Si", 0.875, 0.125, 0.2014], ["Si", 0.625, 0.875, 0.2014], ["Si", 0.875, 0.625, 0.2014], ["Si", 0.0, 0.25, 0.1612], ["Si", 0.25, 0.0, 0.1612], ["Si", 0.0, 0.75, 0.1612], ["Si", 0.25, 0.5, 0.1612], ["Si", 0.5, 0.25, 0.1612], ["Si", 0.75, 0.0, 0.1612], ["Si", 0.5, 0.75, 0.1612], ["Si", 0.75, 0.5, 0.1612], ["Si", 0.125, 0.125, 0.1209], ["Si", 0.375, 0.375, 0.1209], ["Si", 0.125, 0.625, 0.1209], ["Si", 0.375, 0.875, 0.1209], ["Si", 0.625, 0.125, 0.1209], ["Si", 0.875, 0.375, 0.1209], ["Si", 0.625, 0.625, 0.1209], ["Si", 0.875, 0.875, 0.1209], ["Si", 0.0035, 0.9984, 0.0809], ["Si", 0.2516, 0.2428, 0.0808], ["Si", 0.0002, 0.4967, 0.0795], ["Si", 0.2545, 0.745, 0.0798], ["Si", 0.5039, 0.9981, 0.0789], ["Si", 0.7485, 0.2522, 0.079], ["Si", 0.5017, 0.4979, 0.0802], ["Si", 0.7501, 0.7527, 0.0818], ["Si", 0.1178, 0.3582, 0.0404], ["Si", 0.3813, 0.1246, 0.0385], ["Si", 0.1253, 0.8672, 0.0405], ["Si", 0.384, 0.6248, 0.0384], ["Si", 0.6207, 0.3726, 0.0371], ["Si", 0.8806, 0.1284, 0.0407], ["Si", 0.6332, 0.875, 0.0383], ["Si", 0.8701, 0.6262, 0.0418], ["Si", 0.02, 0.2128, 0.9934], ["Si", 0.2337, 0.0133, 0.0035], ["Si", 0.972, 0.7687, 0.0017], ["Si", 0.2681, 0.4674, 0.0081], ["Si", 0.4748, 0.27, 0.9943], ["Si", 0.784, 0.9868, 0.0009], ["Si", 0.5335, 0.7327, 0.9972], ["Si", 0.7311, 0.5211, 0.0011], ["O", 0.5172, 0.2055, 0.4986], ["Si", 0.0098, 0.693, 0.8187], ["Zn", 0.4899, 0.0735, 0.5451], ["N", 0.501, 0.9609, 0.7905], ["N", 0.7464, 0.9322, 0.8193], ["Zn", 0.3945, 0.0715, 0.8228], ["Si", 0.8374, 0.7425, 0.5364], ["O", 0.6999, 0.7815, 0.6589], ["O", 0.5349, 0.5299, 0.4442], ["O", 0.1226, 0.5377, 0.6654], ["O", 0.1687, 0.5083, 0.9743], ["O", 0.0657, 0.3402, 0.7059], ["O", 0.1302, 0.1167, 0.7347], ["Si", 0.6093, 0.1329, 0.4681], ["Si", 0.4536, 0.6658, 0.7955], ["Zn", 0.8412, 0.0778, 0.6995], ["Si", 0.3198, 0.7751, 0.5973], ["Si", 0.6008, 0.8796, 0.8176], ["Zn", 0.5889, 0.4542, 0.756], ["Si", 0.9916, 0.1178, 0.6218], ["Si", 0.6793, 0.8996, 0.6892], ["N", 0.45, 0.5032, 0.789], ["O", 0.0932, 0.4527, 0.5658], ["Zn", 0.9003, 0.8129, 0.6224], ["N", 0.1437, 0.2372, 0.5267], ["N", 0.8704, 0.3878, 0.4223], ["Si", 0.8419, 0.2303, 0.5601], ["Zn", 0.9848, 0.9829, 0.5498], ["O", 0.7608, 0.2834, 0.9127], ["Zn", 0.7016, 0.4707, 0.5539], ["N", 0.907, 0.6906, 0.7817], ["O", 0.6843, 0.5103, 0.4981], ["O", 0.7193, 0.7406, 0.5084], ["O", 0.5437, 0.865, 0.7109], ["Si", 0.0956, 0.9841, 0.8399], ["O", 0.9145, 0.9952, 0.6043], ["Zn", 0.3806, 0.3418, 0.5683], ["O", 0.9452, 0.8357, 0.5206], ["O", 0.3825, 0.7015, 0.8379], ["N", 0.4852, 0.8209, 0.96], ["N", 0.9993, 0.7569, 0.6624], ["Zn", 0.6995, 0.0491, 0.6044], ["O", 0.0154, 0.6964, 0.9614], ["Zn", 0.6088, 0.7933, 0.6006], ["O", 0.5918, 0.9468, 0.5714], ["Si", 0.8345, 0.1532, 0.9262], ["Zn", 0.4231, 0.7301, 0.6797], ["Si", 0.644, 0.6425, 0.9245], ["O", 0.1739, 0.9785, 0.6725], ["N", 0.1439, 0.1085, 0.6058], ["N", 0.0751, 0.8157, 0.8399], ["O", 0.6805, 0.3103, 0.7573], ["Zn", 0.3797, 0.6022, 0.5179], ["Zn", 0.7888, 0.3781, 0.4776], ["O", 0.1067, 0.8711, 0.7406], ["Si", 0.491, 0.554, 0.6236], ["Si", 0.8533, 0.5656, 0.7548], ["Zn", 0.7405, 0.9059, 0.8969], ["O", 0.0893, 0.3289, 0.8752], ["Si", 0.1007, 0.2023, 0.9044], ["N", 0.0586, 0.542, 0.8296], ["N", 0.8485, 0.3745, 0.5382], ["N", 0.6336, 0.6221, 0.9755], ["O", 0.6733, 0.012, 0.4878], ["Zn", 0.6357, 0.1918, 0.875], ["O", 0.2487, 0.7261, 0.9598], ["Zn", 0.2128, 0.5212, 0.605], ["O", 0.127, 0.111, 0.9938], ["O", 0.8925, 0.1241, 0.5299], ["Si", 0.8016, 0.4289, 0.9211], ["N", 0.3178, 0.4343, 0.5202], ["Si", 0.44, 0.8931, 0.7498], ["O", 0.1657, 0.9975, 0.5345], ["Si", 0.0508, 0.4502, 0.7881], ["O", 0.3699, 0.3773, 0.9873], ["Zn", 0.111, 0.1517, 0.475], ["Zn", 0.2102, 0.7151, 0.745], ["N", 0.1407, 0.5299, 0.7506], ["O", 0.0992, 0.3073, 0.7823], ["O", 0.3828, 0.3733, 0.4171], ["O", 0.1965, 0.7902, 0.4591], ["O", 0.909, 0.6099, 0.5401], ["Si", 0.4525, 0.7637, 0.8768], ["O", 0.5135, 0.6514, 0.8996], ["N", 0.7993, 0.9165, 0.7219], ["O", 0.9685, 0.0281, 0.8167], ["N", 0.1928, 0.6962, 0.6099], ["O", 0.5054, 0.697, 0.494], ["Si", 0.6221, 0.6242, 0.4732], ["N", 0.146, 0.5848, 0.9007], ["O", 0.5308, 0.0901, 0.4291], ["N", 0.4719, 0.2187, 0.8545], ["Si", 0.1859, 0.982, 0.7207], ["O", 0.4216, 0.9643, 0.504], ["N", 0.9999, 0.0307, 0.4522], ["Zn", 0.3696, 0.153, 0.7158], ["N", 0.3873, 0.7416, 0.7569], ["Zn", 0.0371, 0.8633, 0.4716], ["Zn", 0.8219, 0.8509, 0.7746], ["Si", 0.252, 0.0387, 0.636], ["Zn", 0.3592, 0.3263, 0.6582], ["O", 0.5912, 0.7307, 0.8034], ["O", 0.6871, 0.5087, 0.9061], ["N", 0.9788, 0.2029, 0.9406], ["O", 0.0575, 0.455, 0.4971], ["O", 0.2278, 0.0132, 0.8222], ["N", 0.3748, 0.9066, 0.4191], ["Zn", 0.3116, 0.4516, 0.7509], ["O", 0.332, 0.8278, 0.8975], ["Si", 0.9676, 0.476, 0.5365], ["N", 0.2639, 0.1957, 0.4488], ["Si", 0.0637, 0.4899, 0.7064], ["Si", 0.0585, 0.4775, 0.8785], ["O", 0.3442, 0.1438, 0.6551], ["N", 0.7308, 0.2199, 0.4528], ["Zn", 0.3936, 0.2245, 0.9091], ["O", 0.2473, 0.7245, 0.688], ["Zn", 0.3768, 0.3089, 0.4796], ["O", 0.7113, 0.5797, 0.7398], ["Si", 0.1425, 0.6284, 0.9484], ["O", 0.9346, 0.235, 0.5981], ["O", 0.3716, 0.3256, 0.7157], ["O", 0.7617, 0.0698, 0.9592], ["Zn", 0.9561, 0.8408, 0.7073], ["Si", 0.8134, 0.2892, 0.7757], ["O", 0.9675, 0.1324, 0.668], ["O", 0.3327, 0.7514, 0.5494], ["Si", 0.201, 0.1294, 0.5575], ["N", 0.4521, 0.7121, 0.6195], ["O", 0.276, 0.9643, 0.9597], ["Zn", 0.3501, 0.0425, 0.4578], ["N", 0.8912, 0.4306, 0.7796], ["O", 0.8809, 0.8797, 0.986], ["O", 0.9192, 0.4722, 0.8963], ["O", 0.819, 0.4468, 0.9682], ["Si", 0.1669, 0.3885, 0.5244], ["O", 0.9037, 0.2053, 0.7458], ["O", 0.0783, 0.0703, 0.8805], ["Zn", 0.2776, 0.8661, 0.5101], ["Zn", 0.6812, 0.63, 0.6861], ["O", 0.6999, 0.6906, 0.4371], ["O", 0.7898, 0.7745, 0.5811], ["O", 0.7383, 0.7475, 0.9113], ["O", 0.6047, 0.5298, 0.594], ["O", 0.6839, 0.0243, 0.6623], ["O", 0.5298, 0.5531, 0.6717], ["O", 0.3171, 0.9225, 0.6118], ["O", 0.7038, 0.2011, 0.5754], ["O", 0.8728, 0.8617, 0.4171], ["Si", 0.3414, 0.8364, 0.9481], ["Si", 0.1363, 0.6955, 0.6559], ["Zn", 0.197, 0.7268, 0.8713], ["N", 0.3748, 0.4429, 0.6162], ["Zn", 0.4624, 0.3675, 0.8265], ["Zn", 0.8429, 0.0807, 0.4759], ["O", 0.5482, 0.8735, 0.8644], ["O", 0.5132, 0.223, 0.9504], ["O", 0.926, 0.5486, 0.7119], ["O", 0.3481, 0.1648, 0.5658], ["Si", 0.8292, 0.0587, 0.8326], ["N", 0.7906, 0.0717, 0.8831], ["Si", 0.0517, 0.2376, 0.7408], ["N", 0.3358, 0.9909, 0.7316], ["O", 0.7996, 0.2004, 0.8153], ["O", 0.2321, 0.2116, 0.9238], ["Zn", 0.5816, 0.8675, 0.5101]]}, "definitions": "The barrier for holes is the channel's valence edge less the insulator's, and that for electrons is the insulator's conduction edge less the channel's. By our own rule, the glass's valence edge passes over one filled level for every 20 anions, which in oxides usually puts it 0.2 to 0.7 eV under the highest, and with nitrogen can put it further. Its conduction edge passes over up to as many empty levels that are spread over fewer than ten atoms.", "notes_on_the_results": {"why_null": "Most of this design's stacks have no gap, so charge can cross their interfaces and pin the line-up. The mean barriers are left null, as are those of each stack with no gap."}, "run_times": ["r²SCAN and HSE06 on the channel's crystal in our DFT code (8 atoms): 26 s on 16 vCPUs (Intel Xeon).", "melt, quench and vibrations of the glass with PET-MAD, 6 runs (129 atoms): 1,399 to 3,951 s each on 4 vCPUs (AMD EPYC, Intel Xeon).", "r²SCAN relaxation of the glass in our DFT code, 6 runs (129 atoms): 136 to 1,018 s each on 16 vCPUs (Intel Xeon).", "levels of the glass in our DFT code, once with HSE06 and twice with dielectric-dependent PBE0, 6 runs (129 atoms): 317 to 816 s each on 16 vCPUs (AMD EPYC, Intel Xeon).", "melt and quench of the insulator on the channel with PET-MAD, 10 runs (254 atoms): 746 to 2,133 s each on 16 vCPUs (AMD EPYC, Intel Xeon).", "r²SCAN relaxation of the stack in our DFT code, 10 runs (254 atoms): 187 to 436 s each on 16 vCPUs (AMD EPYC, Intel Xeon)."]}